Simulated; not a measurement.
{"step": "Ru(acac)2(CO)2* → Ru(acac)(CO)2* + acac*", "covered_by": "CO*, 9 in the cell, or 5.7 a nm²", "abbreviations": {"acac": "acetylacetonate, C5H7O2"}, "face": "Ru(0001)", "about": "Part of a network of reactions for the thermal atomic layer deposition of Ru on itself. The slab was cut from the crystal at rev-vdW-DF2's lattice (a = 2.711, c = 4.276 Å), and is 6.4 Å thick, with its lowest 50% of atoms held. In rev-vdW-DF2's tests of this slab with Cl, CO and an adatom, a finer k-mesh than the energies' moved an energy of adsorption by up to 0.01 eV (0.5%), a wider cell (where the site was the same) by 0.01 eV (0.6%), and more held layers by 0.07 eV (3.3%), where the percentages are of those energies' mean size.", "method": "Plane-wave PAW DFT in our DFT code. rev-vdW-DF2 made the structures and vibrations, from starts that learned potentials proposed, and r²SCAN+rVV10, optB88-vdW and RPBE are single points on those structures. optB88-vdW is close kin to rev-vdW-DF2, so their agreement shows little. RPBE has no dispersion, so it binds large fragments too weakly, to the slab and to each other. A star marks what is adsorbed. Energies are electronic, with no zero-point energy unless they say so. PET-MAD ran with D3 dispersion. The slab is Ru100, with its lowest 50 atoms held, in a cell of 1.59 nm² by 27.5 Å, with a dipole correction. Its k-mesh is 2×2 shifted for structures and 3×3 shifted for energies, which are extrapolated from a Gaussian smearing of 0.2 eV. Each energy had a search for lower electronic states. rev-vdW-DF2's also tested for a magnet, and the other methods have spin only where it found one. In a bond or a structure the slab's atoms are marked (s) and the layer's (l), and z is from the slab's highest atom under the layer alone. Atoms count as bonded within 1.22 times the sum of their covalent radii plus 0.1 Å, and hollows of different stacking aren't told apart. Wavenumbers are with the slab held still, so by the reduced mass the stretch of a bond to one of its atoms is too low, by up to about half where that atom is much the lighter. The layer is held still too, so the stretch of a heavy atom's bond to one of its light atoms can be several times too low. The layer's copies are spectators, and whatever the equation names is added to them. Every structure has that same count, which stay whole on the slab but are arranged anew, and its energy is taken against the layer alone, as its own search arranged it, which needn't be the lowest way. What is added can squeeze the spectators into the rest of a small cell, which can cost more than on a wide face at this coverage. Only a metal atom that is added, bare or in a complex, may bond to spectators, and not if one of its ligands is their like. Any other bond to one counts as another species, and so as another step. Whether such a layer would form, or last at a process's temperature, isn't tested here. Each reactant and product is at its lowest found, in a cell of its own with the whole layer. But Ru(acac)2(CO)2* was sought by landing the free molecule, so a lower form may lie behind a barrier. A path may pass through such a form, and the values still count from the given one.", "the_layer_alone_in_rev-vdW-DF2": {"copies_by_their_bonds": {"C to 1 Ru": 8, "C to 3 Ru": 1}}, "search": "The learned potential PET-MAD began 32 scans, tried tops in 48 further arrangements of the spectators, and refined the lowest. DFT tried 1 of its lowest paths, and a lower one may exist. Moves between sites, of the spectators too, are taken to be faster than the step.", "known_errors": ["Against 15 barriers of small molecules on Ru, Rh, Ir and NiAl, derived from measurements (three are those of functionals that match molecular beams, one of them RPBE), the mean absolute error was 0.41 eV (46% of the mean size) in rev-vdW-DF2, 0.50 (55%) in r²SCAN+rVV10, 0.35 (39%) in optB88-vdW and 0.16 (18%) in RPBE. On average rev-vdW-DF2 put the 7 from the gas 0.56 eV (77%) too low, the 5 splittings on the surface 0.29 eV (31%) too low and the 3 recombinations 0.28 eV (22%) too high. In rev-vdW-DF2, 29 differences between them of over 0.2 eV (0.87 on average) were 58% off, and 86% had the right sign. So rev-vdW-DF2 missed our pass mark (0.2 eV and 25%, with differences under 50% off and 85% right in sign). RPBE met it. Trends between faces are barely tested. No measured case had a halogen, a precursor or a large ligand, or was on Mo or a silicide.", "In all 26 whole reactions that were checked against tabulated enthalpies (of metal halides, carbonyls and RuO₄), all four methods put the way from the gaseous precursor to the film too far uphill, by a mean 1.6 to 1.9 eV a molecule (47% to 57% of the mean size). Their spread doesn't show this error, and how it's shared among the steps is unknown.", "That check is of clean faces. Among spectators only two values were checked, water's binding among O on Ru and CO's barrier to burning among O on Rh (with 0.44 of a layer, against the measured 0.5), and the mean absolute error was 0.18 eV (20% of the mean size) in rev-vdW-DF2, 0.33 (37%) in r²SCAN+rVV10, 0.18 (21%) in optB88-vdW and 0.27 (30%) in RPBE. These are too few for a pass.", "A lower arrangement may exist. A fragment that is no step's reactant has seldom had such a start.", "Of 161 random states and tops on covered faces, a search twice as long from another seed found one lower by over 0.1 eV for 29 (18%), by 1.12 eV at most, and only a higher one for 25. It found one for 1 of the 2 that had none.", "In 14 random cases with no spin in the narrower cells, VASP's r²SCAN+rVV10 gave the saddles' heights over their two ends within 0.008 eV of this program's on average (1.0% of their mean size), and 0.04 eV at worst."], "outcome": "The top is a saddle that was converged on DFT's forces, with a negative curvature along its mode. DFT relaxations from its two sides gave the structures before and after it. Those could stop at 0.05 eV/Å, so either may be a shelf and no true minimum. It's the highest point of a path of several stages, not all of which DFT followed.", "top_above_the_reactants_eV": {"covered": {"rev-vdW-DF2": 1.04}, "clean": {"rev-vdW-DF2": 0.7, "r²SCAN+rVV10": 0.76, "optB88-vdW": 0.62, "RPBE": 0.78}}, "top_above_the_free_molecule_eV": {"covered": {"rev-vdW-DF2": -1.91, "r²SCAN+rVV10": -2.45, "optB88-vdW": -1.75, "RPBE": 2.85, "range": "5.30 eV, 237% of their mean size (0.70 eV without RPBE)", "signs": "differ, but only by RPBE's"}, "clean": {"rev-vdW-DF2": -2.18, "r²SCAN+rVV10": -2.94, "optB88-vdW": -2.14, "RPBE": 1.31}}, "rates": {"about": "By transition-state theory, at kT/h over the highest in free energy of the top and the two sides, with no tunnelling, diffusion or count of equivalent paths. Where two fragments meet, a constant is per site, and is to be multiplied by both coverages. The adsorbate's atoms vibrate harmonically on a rigid slab, with imaginary modes and those under 50 cm⁻¹ raised to that, which understates the entropy of what is loosely bound. They leave out the layer's own vibrations and the entropy of its arrangements. The products apart have no energy here, so no rise to them is counted.", "°C": [200, 300, 400], "forward": {"rev-vdW-DF2_zero_point_change_to_the_top_eV": 0.03, "rev-vdW-DF2_prefactor_over_the_top_at_300_°C_per_s": "2.8e+13", "log10_rate_constant_per_s": {"rev-vdW-DF2": [1.9, 4.0, 5.5], "r²SCAN+rVV10": [1.2, 3.4, 5.0], "optB88-vdW": [3.4, 5.2, 6.5], "RPBE": [4.4, 6.1, 7.2], "range": [3.2, 2.7, 2.2], "range_without_RPBE": [2.2, 1.8, 1.5]}}, "from_the_gas": {"about": "Of an ideal gas that is trapped at every collision, and then either leaves or takes this step, on 15 sites a nm². It assumes a free way to where the path begins, which may be a ready hole in the layer, so the real chance may be orders of magnitude lower.", "collisions_per_site_and_s_at_10_Pa": [4300.0, 3900.0, 3600.0], "log10_chance_per_collision_if_the_way_in_is_free": {"rev-vdW-DF2": [0.0, 0.0, 0.0], "r²SCAN+rVV10": [0.0, 0.0, 0.0], "optB88-vdW": [0.0, 0.0, 0.0], "RPBE": [-38.9, -33.6, -29.8], "range": [38.9, 33.6, 29.8], "range_without_RPBE": [0.0, 0.0, 0.0]}}}, "in_rev-vdW-DF2": {"apart": {"Ru(acac)2(CO)2*": "Ru to 1 Ru; H to 1 Ru (×2); O to 1 Ru (×3); C to 1 Ru (×2)"}, "along_the_path": {"before": {"eV_against_the_top_on_the_structures_mesh": -0.28, "parting_Ru1–O15_Å": 2.2, "bonded": "Ru to 3 Ru; O to 2 Ru; C to 1 Ru (×2); O to 1 Ru (×2)"}, "top": {"eV_against_the_top_on_the_structures_mesh": 0.0, "parting_Ru1–O15_Å": 2.67, "bonded": "Ru to 2 Ru; O to 2 Ru; C to 1 Ru; O to 1 Ru (×2); C to 2 Ru"}, "after": {"eV_against_the_top_on_the_structures_mesh": -0.24, "parting_Ru1–O15_Å": 3.82, "bonded": "Ru to 3 Ru; O to 1 Ru (×3); C to 1 Ru; C to 3 Ru"}}, "at_the_top": {"bonds_to_the_slab_Å": {"Ru1–Ru(s)": [2.67, 2.93], "O7–Ru(s)": [2.21, 2.26], "C8–Ru(s)": [2.24], "O15–Ru(s)": [2.12], "C32–Ru(s)": [2.05, 2.53], "O33–Ru(s)": [2.28]}, "own_bonds_Å": {"C2–C6": 1.49, "C6–O7": 1.31, "C6–C8": 1.44, "C8–C10": 1.44, "C10–C11": 1.51, "C10–O15": 1.31, "C16–C20": 1.5, "Ru1–O21": 2.08, "C20–O21": 1.28, "C20–C22": 1.4, "C22–C24": 1.4, "C24–C25": 1.51, "Ru1–O29": 2.09, "C24–O29": 1.28, "Ru1–C30": 1.83, "C30–O31": 1.15, "Ru1–C32": 1.97, "C32–O33": 1.22}, "bader_charge_e": -0.58, "bader_charges_e": {"Ru1": 0.93, "C2": 0.0, "C6": 0.66, "O7": -1.08, "C8": -0.15, "C10": 0.67, "C11": 0.0, "O15": -1.09, "C16": 0.02, "C20": 0.74, "O21": -1.08, "C22": -0.06, "C24": 0.74, "C25": 0.02, "O29": -1.05, "C30": 1.01, "O31": -1.06, "C32": 0.61, "O33": -1.08}, "work_function_eV": {"the_layer_alone": 6.2, "with_it": 4.98}, "wavenumbers_cm-1": "60i 34 48 59 72 81 89 98 100 107 122 123 134 143 155 156 176 181 197 219 225 230 241 243 248 261 269 284 324 376 397 402 410 419 436 448 454 488 502 541 544 559 573 576 625 644 667 778 842 874 926 935 940 953 962 985 1000 1008 1010 1012 1016 1167 1182 1199 1256 1309 1333 1345 1346 1347 1352 1378 1403 1411 1413 1415 1420 1426 1430 1436 1439 1509 1533 1554 2006 2907 2919 2950 2960 2962 3016 3017 3020 3051 3054 3059 3072 3073 3109", "to_the_nearest_spectators_Å": ["H9–O(l) 2.20", "H5–O(l) 2.36", "H4–O(l) 2.38"], "structure_Å": "Ru1 0.00 0.00 2.35; C2 4.88 -1.42 3.28; H3 4.36 -1.30 4.25; H4 5.54 -2.29 3.38; H5 5.47 -0.52 3.08; C6 3.82 -1.65 2.26; O7 3.29 -0.59 1.70; C8 3.26 -2.97 2.13; H9 3.89 -3.73 2.61; C10 1.86 -3.31 2.18; C11 1.51 -4.58 2.91; H12 0.47 -4.87 2.75; H13 1.65 -4.38 3.99; H14 2.20 -5.41 2.66; O15 0.88 -2.48 1.93; C16 3.27 1.46 4.87; H17 2.92 2.50 4.95; H18 4.05 1.46 4.09; H19 3.70 1.15 5.82; C20 2.13 0.58 4.45; O21 1.65 0.85 3.29; C22 1.67 -0.43 5.30; H23 2.19 -0.55 6.26; C24 0.57 -1.27 5.06; C25 0.16 -2.28 6.10; H26 -0.67 -1.86 6.70; H27 -0.23 -3.18 5.60; H28 0.98 -2.54 6.77; O29 -0.18 -1.25 4.03; C30 -0.98 1.21 3.31; O31 -1.52 1.80 4.14; C32 -1.71 -0.75 1.74; O33 -2.86 -0.97 2.09; Ru(s) -0.77 -0.76 -0.08; Ru(s) 0.61 1.55 -0.06; Ru(s) 2.02 -0.74 -0.10; Ru(s) 4.65 -0.74 -0.11; Ru(s) 3.35 -3.14 -0.10; Ru(s) 0.64 -3.07 -0.09; Ru(s) -3.43 -0.80 -0.12; O(l) 5.83 -4.75 2.54; O(l) 7.33 0.86 2.64; O(l) 7.76 -2.41 2.53"}}, "notes": ["On the clean face, the reactants are still whole on both sides of the saddle, so it only changes how they're bound.", "In RPBE the reactant lies above the free molecule at this structure, so barriers and rates from that state mean little there."], "doubts": ["The barrier to getting through the layer from the gas has no estimate here, and may be what limits this step."], "run_times": ["a search for a fragment's layers with the learned potential PET-MAD (162 atoms): 6,387 s on 16 vCPUs (Intel Xeon).", "anneals by molecular dynamics, and relaxations with a learned potential, and not DFT (118 atoms): 121 s on one shared H100.", "relaxations with a learned potential, and not DFT (118 atoms): 3 s on one shared H100.", "rev-vdW-DF2 relaxation of a slab in our DFT code, 4 runs (118 atoms): 277 to 931 s each on 16 vCPUs (AMD EPYC, Intel Xeon).", "rev-vdW-DF2 single point on a slab in our DFT code, with a search for lower electronic states, 3 runs (118 atoms): 133 to 1,641 s each on 16 vCPUs (AMD EPYC, Intel Xeon).", "a search for a fragment's poses with the learned potential PET-MAD (133 atoms): 1,183 s on 16 vCPUs (AMD EPYC).", "a search for a step's saddles with the learned potential PET-MAD, 3 runs (133 to 151 atoms): 2,497 to 3,624 s each on 16 vCPUs (AMD EPYC).", "a search for a fragment's poses among spectators with the learned potential PET-MAD (151 atoms): 674 s on 16 vCPUs (AMD EPYC).", "rev-vdW-DF2 search for a saddle and its ends in our DFT code, with the learned potential PET-MAD choosing the steps (151 atoms): 2,712 s on 16 vCPUs (AMD EPYC).", "r²SCAN+rVV10 single point on a slab in our DFT code, with a search for lower electronic states, 2 runs (118 to 151 atoms): 465 to 658 s each on 16 vCPUs (AMD EPYC, Intel Xeon).", "optB88-vdW single point on a slab in our DFT code, with a search for lower electronic states, 2 runs (118 to 151 atoms): 168 to 309 s each on 16 vCPUs (AMD EPYC, Intel Xeon).", "RPBE single point on a slab in our DFT code, with a search for lower electronic states, 2 runs (118 to 151 atoms): 111 to 368 s each on 16 vCPUs (AMD EPYC, Intel Xeon).", "a run of our DFT code that needed more memory (151 atoms): 432 s on 16 vCPUs (AMD EPYC).", "rev-vdW-DF2 single point on a slab in our DFT code, with a search for lower electronic states (151 atoms): 1,236 s on 32 vCPUs (Intel Xeon).", "rev-vdW-DF2 force constants of an adsorbate by finite differences in our DFT code, 6 runs (151 atoms): 1,260 to 2,295 s each on 16 vCPUs (AMD EPYC, Intel Xeon)."]}